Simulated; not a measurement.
{"material": "amorphous Sn₅₃In₃₁Al₁₆ oxide", "family": "amorphous oxide semiconductors", "design": {"base": "Sn", "second": "In", "second_percent": 31, "third": "Al", "third_percent": 16, "fourth": null, "fourth_percent": 0}, "nominal_atomic_percent": {"Al": 5.79, "In": 11.21, "O": 63.83, "Sn": 19.17}, "method": "One cell of this glass, which learned potentials quenched from the melt and DFT then relaxed. One cell's values scatter about the glass's. Springs kept the hot anions from pairing. So fast a quench leaves more disorder than a real glass has, and the composition may really crystallise or unmix. VASP then calculated the cells in r²SCAN+rVV10 at one k-point, without spin. A cell counts as relaxed if no force is over 0.15 eV/Å. A learned potential proposes how the ions follow a strain or a field, and directions in which it slides are pinned. That can leave one cell's modulus a fifth too high. The moduli are Voigt's averages, an upper bound. Neighbours are counted within 1.32 times the cation's usual distance to its three nearest anions, and their means are over the cations. The mean bond length averages each kind of bond's median. The formation energy is from the elements' crystals and molecules, whose runs had their own cutoff and k-meshes, with no correction. The electrons' responses are plain r²SCAN's. ε∞ is from our DFT code, by perturbation theory on a 3×3×3 mesh, with the cells as VASP had relaxed them. The ions' part of κ is VASP's, with Born charges from a finite field at one k-point. The spectrum is VASP's, of independent electrons on a 3×3×3 mesh, with the empty bands raised by HSE06's shift. Tauc's line is fitted where α is 30,000 to 200,000 per cm, and no gap is given where it ends well below the cells' lowest transitions. The index is at 633 nm, from our DFT code's ε∞, with that spectrum's dispersion.", "check_against_measurements": {"summary": "Against measurements on dense films and bulk glasses of oxides and oxynitrides, this method's mean error, and its root-mean-square error in a change, were: density 1% low and 5% (45 cases); Young's modulus 18% low and 21% (29 cases); index 1% high and 3% (34 cases); dielectric constant κ 3% low and 37% (76 cases); Tauc gap 13% low and 23% (31 cases, and 1 with no value). Over amorphous materials of all sorts, they were 1% high and 2% for 50 bond lengths, and 1% high and 13% for 53 coordination numbers. No formation energy or thermal conductivity was compared. Those cases had ε∞ from VASP's finite field at one k-point, so the index and κ with our DFT code's ε∞ haven't been compared with measurements.", "properties": {"density": {"bar": "met", "least_change_taken_as_resolved": "12%"}, "Young's modulus": {"bar": "missed, with an error in a change of 21% (23% among films), against a bar of 11% and 64% for predicting no change", "least_change_taken_as_resolved": "26%"}, "refractive index": {"bar": "missed, with an error in a change of 4.1% among films, against a bar of 3.5% and 19% for predicting no change", "least_change_taken_as_resolved": "7%"}, "dielectric constant κ": {"bar": "missed, with an error in a change of 37% (45% among films), against a bar of 15% and 90% for predicting no change", "least_change_taken_as_resolved": "57%"}, "mean bond length": {"bar": "missed, with an error in a change of 2.7% among films, against a bar of 2% and 22% for predicting no change", "least_change_taken_as_resolved": "4%"}, "mean coordination number": {"bar": "missed, with an error in a change of 13% (15% among films), against a bar of 10% and 69% for predicting no change", "least_change_taken_as_resolved": "17%"}}}, "atoms_in_the_cell": {"Al": 6, "In": 12, "O": 65, "Sn": 19}, "density_g_per_cm3": 6.047, "youngs_modulus_gpa": 117.932, "mean_coordination": 5.432, "mean_bond_length_angstrom": 2.051, "formation_energy_ev_per_atom": -1.967, "static_dielectric_constant": 12.387, "refractive_index": 2.044, "bulk_modulus_gpa": 115.369, "shear_modulus_gpa": 44.348, "electronic_dielectric_constant": 3.992, "hse06_gap_between_levels_at_gamma_ev": 2.467, "failures": [], "structure_from_the_learned_potential": {"cubic_cell_side_angstrom": 11.012, "positions_angstrom": {"Al": [[10.796, 0.793, 4.208], [0.988, 2.453, 2.029], [9.614, 8.843, 10.604], [0.151, 0.478, 10.502], [7.351, 5.186, 6.322], [2.787, 8.525, 6.824]], "In": [[1.8, 7.31, 1.669], [2.859, 2.077, 4.776], [3.06, 4.158, 0.851], [5.258, 5.91, 8.96], [0.534, 8.02, 4.816], [7.923, 0.674, 0.841], [5.115, 1.233, 9.953], [5.644, 9.79, 2.255], [0.329, 4.815, 3.586], [5.268, 4.034, 4.039], [5.259, 6.699, 1.428], [8.623, 2.982, 3.69]], "O": [[3.812, 10.824, 2.523], [10.964, 5.946, 5.467], [5.338, 0.95, 6.395], [9.3, 4.86, 3.117], [10.508, 10.504, 8.36], [0.937, 4.157, 1.554], [2.578, 9.226, 0.689], [2.415, 7.177, 5.644], [10.142, 2.787, 8.069], [3.37, 5.953, 1.874], [10.769, 5.493, 8.853], [2.011, 4.13, 4.595], [1.514, 9.518, 6.071], [5.764, 0.511, 0.858], [5.21, 3.677, 1.977], [4.397, 2.613, 8.562], [3.507, 5.636, 7.894], [8.118, 10.973, 7.012], [5.747, 8.529, 0.612], [1.57, 0.636, 3.914], [6.903, 2.379, 10.37], [4.635, 5.852, 4.822], [8.472, 4.463, 10.405], [8.204, 8.114, 3.016], [5.093, 8.005, 3.13], [5.193, 5.054, 10.853], [2.811, 9.992, 8.277], [8.094, 9.779, 10.613], [2.695, 2.587, 2.515], [8.816, 1.029, 4.58], [7.055, 6.841, 9.665], [0.986, 0.933, 1.08], [4.585, 8.747, 6.397], [6.716, 9.512, 5.015], [1.967, 6.895, 10.625], [10.409, 10.295, 3.359], [10.959, 9.819, 10.99], [7.483, 10.695, 2.599], [5.695, 10.556, 8.95], [7.176, 8.741, 7.796], [2.194, 4.093, 9.904], [10.894, 0.831, 6.012], [9.649, 8.84, 5.594], [7.133, 5.741, 1.73], [9.608, 3.422, 5.599], [1.843, 7.703, 8.194], [10.731, 2.362, 3.262], [1.288, 1.164, 9.252], [6.109, 4.725, 7.498], [7.216, 6.656, 5.474], [0.037, 6.828, 2.783], [8.671, 5.395, 7.497], [6.983, 3.735, 5.225], [4.853, 1.957, 3.945], [4.106, 3.518, 5.909], [4.572, 7.92, 9.348], [3.748, 2.171, 0.177], [7.584, 2.422, 7.699], [9.621, 8.061, 8.961], [2.348, 1.549, 6.813], [1.491, 4.284, 7.323], [7.8, 2.619, 1.827], [9.449, 7.164, 0.289], [9.564, 1.366, 10.613], [1.8, 8.712, 3.209]], "Sn": [[8.565, 9.794, 4.033], [8.669, 2.727, 9.411], [1.835, 10.445, 2.273], [9.009, 6.577, 2.2], [1.18, 10.995, 7.388], [6.101, 10.247, 6.872], [2.723, 8.663, 9.801], [2.365, 2.701, 8.473], [9.155, 9.31, 7.464], [8.941, 6.204, 9.428], [5.675, 2.797, 6.971], [6.809, 4.012, 0.708], [2.976, 5.291, 5.924], [10.487, 4.647, 6.927], [5.647, 7.671, 4.98], [9.134, 1.649, 6.532], [4.442, 1.661, 2.012], [6.441, 8.824, 9.777], [1.729, 5.818, 8.944]]}}, "structure_relaxed_by_dft": {"cubic_cell_side_angstrom": 10.991, "positions_angstrom": {"Al": [[10.774, 0.798, 4.2], [0.981, 2.452, 2.017], [9.606, 8.821, 10.581], [0.153, 0.471, 10.48], [7.34, 5.175, 6.303], [2.782, 8.516, 6.821]], "In": [[1.802, 7.281, 1.677], [2.855, 2.062, 4.77], [3.051, 4.157, 0.842], [5.247, 5.895, 8.942], [0.536, 7.996, 4.818], [7.902, 0.667, 0.828], [5.089, 1.225, 9.93], [5.623, 9.779, 2.262], [0.313, 4.792, 3.578], [5.257, 4.025, 4.021], [5.247, 6.685, 1.426], [8.59, 2.97, 3.679]], "O": [[3.787, 10.803, 2.524], [10.941, 5.943, 5.464], [5.316, 0.949, 6.382], [9.265, 4.851, 3.12], [10.488, 10.487, 8.346], [0.924, 4.151, 1.534], [2.582, 9.216, 0.698], [2.411, 7.167, 5.648], [10.137, 2.779, 8.061], [3.369, 5.929, 1.898], [10.757, 5.486, 8.844], [1.998, 4.126, 4.581], [1.508, 9.504, 6.056], [5.748, 0.509, 0.852], [5.213, 3.659, 1.964], [4.385, 2.621, 8.547], [3.502, 5.631, 7.873], [8.098, 10.96, 7.01], [5.743, 8.517, 0.619], [1.562, 0.63, 3.914], [6.878, 2.378, 10.333], [4.629, 5.844, 4.814], [8.465, 4.452, 10.384], [8.181, 8.103, 3.012], [5.076, 7.99, 3.127], [5.172, 5.037, 10.83], [2.811, 9.971, 8.256], [8.088, 9.759, 10.58], [2.685, 2.587, 2.517], [8.803, 1.017, 4.569], [7.043, 6.818, 9.648], [0.975, 0.932, 1.077], [4.575, 8.728, 6.392], [6.703, 9.501, 5.006], [2.004, 6.867, 10.618], [10.392, 10.287, 3.321], [10.962, 9.784, 10.966], [7.469, 10.681, 2.588], [5.686, 10.532, 8.935], [7.165, 8.717, 7.781], [2.184, 4.088, 9.886], [10.874, 0.838, 6.0], [9.637, 8.838, 5.579], [7.124, 5.732, 1.718], [9.595, 3.417, 5.584], [1.827, 7.697, 8.191], [10.709, 2.364, 3.255], [1.288, 1.162, 9.238], [6.098, 4.719, 7.477], [7.208, 6.648, 5.457], [0.029, 6.809, 2.772], [8.656, 5.375, 7.483], [6.972, 3.722, 5.208], [4.851, 1.943, 3.936], [4.094, 3.511, 5.893], [4.561, 7.905, 9.331], [3.718, 2.162, 0.17], [7.571, 2.428, 7.682], [9.608, 8.043, 8.938], [2.342, 1.55, 6.801], [1.49, 4.272, 7.302], [7.805, 2.616, 1.802], [9.436, 7.148, 0.289], [9.545, 1.35, 10.587], [1.791, 8.684, 3.216]], "Sn": [[8.549, 9.785, 4.019], [8.658, 2.718, 9.395], [1.81, 10.416, 2.277], [8.985, 6.568, 2.196], [1.178, 10.978, 7.372], [6.081, 10.227, 6.863], [2.722, 8.655, 9.792], [2.358, 2.698, 8.458], [9.133, 9.297, 7.451], [8.929, 6.189, 9.408], [5.659, 2.794, 6.958], [6.798, 4.004, 0.693], [2.97, 5.28, 5.907], [10.472, 4.639, 6.917], [5.635, 7.66, 4.972], [9.119, 1.651, 6.522], [4.425, 1.656, 2.004], [6.428, 8.799, 9.759], [1.733, 5.812, 8.93]]}}, "run_times": ["r²SCAN response to a field in our DFT code, 4 runs (97 to 102 atoms): 28 to 32 s each on one H100."]}